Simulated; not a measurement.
{"formula": "Ba7Pd4Au", "space_group": "Cm", "property": "orbital make-up of the electronic states", "method": {"name": "r²SCAN, with Löwdin's projections of the states", "program": "our DFT code", "known_error": "In our tests on 61 crystals, our DFT code and VASP agreed within 0.05 eV on a centre and 1 point on a share nine times in ten, but another choice of orbitals often changes a share by 10 to 60% of itself, and typically moves a centre by 0.1 eV, or by 0.3 for an early metal's d and 0.7 for a metal's p."}, "notes": ["Our DFT code projects the states on free atoms' orbitals, made orthogonal by Löwdin's method, and our own script averages over energy, so counts and shares are approximate.", "A shell's centre is the mean energy of the middle 80% of its filled states, over all its element's atoms, and its marks are the means around their 10% and 90% points. Its count includes its share of the bonds, so a formally empty shell has one too.", "Energies are from the Fermi level, and states are counted down to −12 eV, or −17 for Ba 5p. A shell may have gaps between its marks, so its centre is a mean and needn't be a level. Weight in a distant band can pull a mark far out, and the centre too.", "Densities of states are of both spins, and are converged to about 5%, except beside narrow peaks and in dips. Those at the Fermi level are averaged over about 0.1 eV, so beside a steep edge they take in its tail.", "The rest of the states lies in shells that aren't named, such as most elements' outer s, or in no orbital, as between the atoms. Most metals' empty p shells aren't projected on, so their neighbours' counts and shares take in part of that weight.", "The empty d shell of Ba is projected on for the shares, and not for the counts.", "The d shell of Ba is wide enough to take in part of the neighbours' states, so its weight at the Fermi level can be too high.", "These states are calculated without spin–orbit coupling, which would split Au 5d and Ba 5p."], "structure": {"cell": {"a": 15.221, "b": 4.478, "c": 13.697, "beta": 104.9}, "sites": [["Ba", "2a", 0, 0, 0], ["Ba", "2a", 0.0807, 0, 0.5755], ["Ba", "2a", 0.2914, 0, 0.43], ["Ba", "2a", 0.3876, 0, 0.7339], ["Ba", "2a", 0.5394, 0, 0.2792], ["Ba", "2a", 0.6973, 0, 0.8373], ["Ba", "2a", 0.7754, 0, 0.1397], ["Pd", "2a", 0.0427, 0, 0.7882], ["Pd", "2a", 0.1552, 0, 0.2106], ["Pd", "2a", 0.3462, 0, 0.9747], ["Pd", "2a", 0.7361, 0, 0.6014], ["Au", "2a", 0.9197, 0, 0.3619]], "relaxed_in": "r²SCAN", "starting_structure": "a calculated one from the Alexandria database"}, "values": {"filled_shells": {"Ba 5p": {"electrons_per_atom": 6.0, "centre_eV": -14.18, "lower_mark_eV": -14.4, "upper_mark_eV": -14.0}, "Pd 4d": {"electrons_per_atom": 9.7, "centre_eV": -2.69, "lower_mark_eV": -3.0, "upper_mark_eV": -2.4}, "Au 5d": {"electrons_per_atom": 9.8, "centre_eV": -4.85, "lower_mark_eV": -4.9, "upper_mark_eV": -4.7}}, "states_at_the_fermi_level_per_eV_per_atom": 0.53, "mean_states_per_eV_per_atom_in_ranges_from_the_fermi_level": {"−1.5 to 0 eV": 0.34, "−0.3 to 0 eV": 0.53, "0 to 0.3 eV": 0.59, "0 to 1.5 eV": 1.0}, "shares_at_the_fermi_level_percent": {"Ba 5d": 66, "Pd 4d": 3, "the rest": 31}, "states_at_the_fermi_level_per_eV_per_atom_of_its_element": {"Ba 5d": 0.61, "Pd 4d": 0.046, "Au 5d": 0.014}}, "ground_state": {"method": "r²SCAN", "program": "our DFT code", "energy_above_hull_meV_per_atom": 40, "magnetic_order": "none"}, "notes_on_the_results": {"notes": ["Within 1.5 eV of the Fermi level the density of states, per eV and atom and averaged over about 0.1 eV, is highest (1.62) at the upper end of that range. Within 1.5 eV of the Fermi level it is lowest (0.014) at −1.15 eV."]}, "run_times": {"this_property": ["Our DFT code, r²SCAN single point with density of states, 2 runs (12 atoms, 192 k-points, 1,125-point k-mesh for the density of states): 2.4 to 2.9 min each on 16 vCPUs (AMD EPYC).", "Of these, the runs added for the analysis of the shells (methods run: r²SCAN) used 47 vCPU-minutes.", "Of these, the runs added for the analysis of the Fermi level (methods run: r²SCAN) used 38 vCPU-minutes.", "A calculation may also rest on runs that weren't added for it."]}}